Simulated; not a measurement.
{"formula": "Mg3Pd12Ag", "space_group": "P4/mmm", "property": "electric field gradients and quadrupole couplings", "method": {"name": "r²SCAN", "program": "our DFT code", "known_error": "In our tests on 74 crystals, 83 quadrupole couplings of various elements lay typically 10% from the measured ones, and within 25% four times in five, though small ones can be far off."}, "notes": ["The gradients are for atoms at rest. Vzz is the tensor's principal value of largest size. A coupling is the size of eQVzz/h, for the isotope's tabulated quadrupole moment Q (Stone, IAEA, INDC(NDS)-0833, 2021). A site's number counts its element's sites in the structure's order."], "caution": "Some of these results are doubtful; see the notes after them.", "values": {"sites": {"Mg1": {"Vzz_1e21_V_per_m2": 0.02}, "Mg2": {"Vzz_1e21_V_per_m2": -0.04, "asymmetry": 0.0, "Vzz_axis": "along c", "isotope": "25Mg", "quadrupole_coupling_size_MHz": 0.212, "highest_NQR_line_MHz": 0.064}, "Pd1": {"Vzz_1e21_V_per_m2": -4.52, "asymmetry": 0.0, "isotope": "105Pd", "quadrupole_coupling_size_MHz": 72.2, "highest_NQR_line_MHz": 21.6}, "Pd2": {"Vzz_1e21_V_per_m2": 2.04, "asymmetry": 0.0, "isotope": "105Pd", "quadrupole_coupling_size_MHz": 32.5, "highest_NQR_line_MHz": 9.76}, "Pd3": {"Vzz_1e21_V_per_m2": -3.5, "asymmetry": 0.0, "isotope": "105Pd", "quadrupole_coupling_size_MHz": 55.8, "highest_NQR_line_MHz": 16.7}, "Pd4": {"Vzz_1e21_V_per_m2": -4.09, "asymmetry": 0.06, "isotope": "105Pd", "quadrupole_coupling_size_MHz": 65.3, "highest_NQR_line_MHz": 19.6}, "Pd5": {"Vzz_1e21_V_per_m2": -0.87, "asymmetry": 0.48, "isotope": "105Pd", "quadrupole_coupling_size_MHz": 13.9, "highest_NQR_line_MHz": 4.01}, "Ag": {"Vzz_1e21_V_per_m2": 0.29, "asymmetry": 0.0}}}, "structure": {"cell": {"a": 3.932, "c": 15.767}, "sites": [["Mg", "1a", 0, 0, 0], ["Mg", "2g", 0, 0, 0.2491], ["Pd", "1c", 0.5, 0.5, 0], ["Pd", "1d", 0.5, 0.5, 0.5], ["Pd", "2h", 0.5, 0.5, 0.2489], ["Pd", "4i", 0, 0.5, 0.1246], ["Pd", "4i", 0, 0.5, 0.3729], ["Ag", "1b", 0, 0, 0.5]], "relaxed_in": "r²SCAN", "starting_structure": "a calculated one from the Alexandria database"}, "ground_state": {"method": "r²SCAN", "program": "our DFT code", "energy_above_hull_meV_per_atom": 12, "magnetic_order": "none"}, "notes_on_the_results": {"notes": ["The gradient at Pd1, Pd2, Pd3, Pd4 and Pd5 is what is left of large parts that cancel. In our repeats of gradients over 0.3 × 10²¹ V/m² that passed our other checks, our DFT code's and VASP's sizes differed by over a quarter at 3 of 36 sites of Pd and 12 of 55 of Pt.", "At Pd1, Pd2, Pd3, Pd4, Pd5 and Ag, a coarser mesh of k-points may change the gradient by up to a quarter, or by 0.04 × 10²¹ V/m² where it is small.", "At Mg1 the asymmetry comes out as 0.00, with Vzz along c, and 25Mg's coupling and highest NQR line as 0.09 and 0.027 MHz. Only Vzz is given as a value, and it shows only that the gradient is near zero, since in a metal so small a one may be mostly the k-mesh's noise."]}, "run_times": {"this_property": ["Our DFT code, r²SCAN single point with electric field gradients (16 atoms, 768 k-points): 21 s on 16 vCPUs (Intel Xeon).", "Our DFT code, r²SCAN single point with electric field gradients (16 atoms, 392 k-points): 85 s on 4 vCPUs (Intel Xeon).", "Together these used 11 vCPU-minutes."]}}